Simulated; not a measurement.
{"material": "amorphous Si₆₁B₃₀Zr₉ oxide", "nominal_atomic_percent": {"B": 10.53, "O": 64.91, "Si": 21.4, "Zr": 3.16}, "how_its_cells_were_made": "The learned potential PET-MAD-S 1.6 cooled 6 melts of about 99 atoms (starting temperature 3900 to 4500 K) at 110 to 120 K/ps, with its pressure corrected to DFT's, to 45% of their starting temperature, and then to 300 K in a few ps. VASP, in r²SCAN+rVV10 without spin, then relaxed each glass's atoms and volume at 0 K. Springs kept the hot anions from pairing. So fast a quench leaves more disorder than a real glass has, and the composition may really crystallise or unmix.", "cell": "Number 5 of 6. One cell's values scatter about the glass's.", "atoms_in_the_cell": {"B": 10, "O": 65, "Si": 22, "Zr": 3}, "structure": {"method": "A learned potential's quench, last relaxed in r²SCAN+rVV10 by our DFT code.", "cubic_cell_side_angstrom": 11.256, "positions_angstrom": {"B": [[4.46, 2.93, 3.31], [5.41, 8.81, 11.22], [9.14, 6.89, 10.42], [1.32, 5.91, 9.12], [6.01, 2.58, 6.15], [5.66, 11.05, 0.59], [4.13, 5.04, 11.03], [1.19, 5.84, 1.92], [2.07, 2.34, 3.49], [0.34, 8.97, 7.18]], "O": [[1.93, 5.86, 3.05], [0.15, 0.32, 0.89], [4.23, 2.21, 8.5], [6.72, 6.04, 2.24], [3.87, 9.75, 5.89], [9.28, 7.09, 6.0], [1.06, 2.52, 11.08], [6.4, 0.34, 1.61], [6.75, 9.33, 6.24], [1.8, 1.89, 2.23], [4.4, 5.6, 9.82], [6.51, 1.63, 9.88], [4.47, 10.37, 2.94], [2.12, 10.01, 1.74], [8.41, 0.08, 6.17], [10.57, 2.64, 1.82], [8.13, 6.59, 0.04], [2.67, 1.22, 6.61], [8.47, 2.21, 0.3], [6.69, 11.08, 4.21], [1.15, 6.97, 9.97], [4.71, 7.7, 8.16], [4.3, 8.73, 0.8], [4.4, 6.45, 3.47], [0.85, 9.42, 10.84], [8.85, 4.6, 1.48], [8.7, 9.31, 4.51], [4.55, 5.63, 0.93], [1.26, 4.81, 1.05], [2.51, 8.18, 4.29], [8.5, 4.79, 4.28], [6.54, 1.97, 7.27], [5.25, 3.96, 2.88], [1.51, 6.13, 7.8], [8.24, 2.48, 2.95], [1.63, 8.82, 6.78], [9.36, 2.79, 5.47], [10.79, 9.29, 1.9], [0.05, 0.95, 6.64], [3.36, 3.91, 11.07], [0.3, 6.84, 1.67], [4.69, 2.87, 6.05], [6.14, 9.98, 11.13], [5.34, 11.07, 8.35], [6.69, 6.06, 8.62], [10.85, 7.84, 4.07], [11.2, 8.82, 8.46], [4.28, 0.02, 0.56], [8.56, 4.53, 7.41], [0.33, 4.84, 5.88], [9.25, 6.14, 9.28], [2.48, 3.79, 7.12], [6.79, 2.89, 5.09], [2.78, 5.87, 5.52], [4.95, 1.66, 3.41], [1.28, 4.64, 9.62], [7.71, 3.97, 9.82], [9.08, 7.16, 2.36], [5.82, 7.76, 10.48], [10.01, 7.9, 10.64], [1.25, 2.01, 4.53], [10.63, 9.31, 6.27], [3.16, 3.15, 3.67], [1.6, 10.71, 4.96], [9.0, 1.8, 8.92]], "Si": [[8.19, 3.2, 4.39], [1.37, 0.89, 5.7], [7.62, 10.27, 5.25], [0.56, 1.83, 1.2], [1.75, 3.98, 11.01], [3.47, 2.54, 7.09], [0.19, 8.26, 9.95], [5.2, 5.51, 2.4], [5.63, 1.38, 8.54], [2.9, 6.61, 4.09], [1.77, 5.13, 6.54], [5.65, 0.26, 3.07], [2.38, 9.35, 5.42], [5.4, 6.77, 9.28], [9.01, 2.99, 1.61], [10.55, 7.8, 2.48], [8.03, 5.16, 8.79], [0.66, 10.06, 1.04], [7.97, 2.38, 10.03], [9.83, 8.39, 5.22], [3.7, 10.08, 1.53], [8.18, 6.07, 1.58]], "Zr": [[9.63, 5.17, 5.87], [5.13, 9.42, 7.29], [9.44, 1.47, 6.99]]}}, "density": {"method": "The volume that VASP's r²SCAN+rVV10 gave after the learned potential's quench.", "known_error": "It was 4% from the measured density (root mean square) in 45 oxide glasses and dense films.", "g_per_cm3": 2.37}, "thermal_conductivity": {"method": "Calculated by the harmonic theory of Allen and Feldman, in r²SCAN+rVV10 without spin, by our plane-wave PAW DFT code. That relaxed the cell's atoms again at its volume, to 0.003 eV/Å, and found its force constants by perturbation theory, at 500 eV and Γ. They were interpolated to 4×4×4 wavevectors, with the long-ranged forces of the Born charges. A mode's diffusivity sums its couplings to the others by the heat flux, and we gave that sum's delta function a Gaussian's standard deviation of 1.6 meV, which is four spacings of the lower half of the modes. The modes have Bose–Einstein statistics, and the structure is frozen at every temperature. Anharmonicity, the long free paths of sound waves, any electrons' heat and a film's interfaces are left out.", "known_error": "It usually reads low, and it failed its check on films. For about 55 bulk oxide glasses at room temperature, it gave a median 0.8 of the measured value, and 0.65 to 1.1 for eight in ten. About a quarter of those were measured as diffusivities, which we multiplied by our own heat capacities. For 19 oxide and nitride films the median was 0.8 too, but that range was 0.5 to 1.6, and it predicted the changes between one laboratory's films no better than assuming none. In–Zn and In–Ga–Zn oxides read 0.45 to 0.75, and no oxide of Hf or Zr could be checked. Other temperatures are nearly unchecked, and the cold values can be much lower still, as Si₃N₄'s was at 100 K.", "cautions": ["Some of these results are doubtful; see the notes after them."], "at_300_k_w_per_m_k": 0.721, "along_x_y_and_z_at_300_k_w_per_m_k": [0.749, 0.716, 0.697], "by_temperature_w_per_m_k": {"100 K": 0.389, "150 K": 0.515, "200 K": 0.604, "250 K": 0.67, "300 K": 0.721, "400 K": 0.793, "500 K": 0.84, "600 K": 0.873}, "notes_on_the_results": {"cautions": ["In this cell, some interpolated modes away from Γ are imaginary, and are left out."]}}, "dielectric_response": {"method": "Perturbation theory in r²SCAN+rVV10 by our DFT code, on a shifted 2×2×2 mesh, with the ions' part from the harmonic modes at Γ. One soft mode can dominate that part in a cell.", "known_error": "These weren't themselves checked against measurements. In 356 oxide cells both constants were a median 2% above those of a method in VASP, whose static constant erred by about 25% against measured oxides. That one was 1.6 to 1.8 times too high for five of nine films with much La or Zr, and only 0.4 to 0.6 of the four highest measured constants, those of Nb₂O₅, SrTa₂O₆, LaLuO₃ and a bismuth borate.", "electronic_dielectric_constant": 2.29, "static_dielectric_constant": 4.25, "mean_born_charges_e": {"B": 2.19, "O": -1.66, "Si": 3.36, "Zr": 4.0}}, "run_times": ["r²SCAN+rVV10 relaxation, perturbation theory with a field and Allen–Feldman sums in our DFT code (100 atoms): 410 s on 16 vCPUs (AMD EPYC)."]}